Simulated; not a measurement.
{"material": "amorphous Al₀.₇Ti₀.₃O₁N₀.₄₃ on GaN", "family": "amorphous insulators on GaN and silicon carbide", "design": {"channel": "GaN", "host": "Al", "guest": "Ti", "share": 0.3, "nitrogen": 0.3}, "what": "one periodic stack of amorphous Al₀.₇Ti₀.₃O₁N₀.₄₃ and GaN(0001), with two interfaces", "formula": "Al37Ga120Ti16H18N145O59", "method": "Quenched from the melt with the learned potential PET-MAD, and partly relaxed in r²SCAN with the channel's inner planes held. The barriers use this stack's line-up, HSE06 edges for the channel, and dielectric-dependent PBE0 edges for the vibrating glass. The channel is two mirrored halves, whose backs are capped with hydrogen and face each other across a gap.", "check_against_measurements": {"summary": "Barriers for holes were compared with 18 photoemission values from three groups, mostly of simple oxides on GaN. A change of insulator within one group's values was 0.63 eV off, against 1.03 eV for predicting no change, but among the metal oxides alone it was hardly better than predicting no change. Barriers for electrons failed the same check (1.6 eV off, no better than no change), and oxynitrides, the interface's own dipole and the other properties are unchecked.", "properties": {"barrier for holes": {"bar": "missed, with an error in a change of 0.63 eV, where 0.5 was allowed and predicting no change gives 1.03", "least_change_taken_as_resolved": "0.65 eV"}}, "failed": {"barrier for electrons": "an error in a change of 1.63 eV, against a bar of 0.50 and 1.60 for predicting no change"}}, "known_limit": "Against 12 measured cases on GaN and SiC, ten of this method's conduction edges were within about 0.8 eV, as often high as low. MgO's was about 3 eV too low, and that of an oxide of Al and Ti 1.5 eV too high. So a change in the barrier for electrons between insulators was no better than predicting none.", "caveats": ["By our own rule, a cell is partly crystallised if its cations' strongest Bragg peak is over half a perfect crystal's. Glassy ones have 0.15 to 0.4 of it, and some lie between.", "The hybrid's gaps of these glasses can miss those of real films by about 2 eV either way. Silica's is 9.9 eV against a measured 8.9 (Afanas'ev and Stesmans, 2000), and MgO's barriers on GaN are 2.3 eV for holes and 0.1 for electrons, against a measured 1.2 and 2.8 (Supardan and colleagues, 2019)."], "why_null": "On GaN, this method put the conduction edge about 3 eV too low for MgO, and 1.5 eV too high for an oxide of Al and Ti, so it gives no barrier for electrons for insulators like those.", "against_photoemission": "This very pair wasn't compared. In the check's Al₀.₆₄Ti₀.₃₆O₁.₆₈ on GaN, the insulator's conduction edge over the channel's valence edge is 1.55 eV above one group's measured value, and the barrier for holes is 0.66 eV above one group's measured value. Nitrogen moves the valence edge, and this design may miss by another amount.", "quench_ps": 13.8, "partly_crystallised": false, "strongest_bragg_peak_of_the_cations": 0.22, "barriers_ev": {"electrons": null, "holes": 0.377}, "r2scan_gap_at_one_k_point_ev": 1.447, "largest_force_left_ev_angstrom": 0.105, "structure_from_learned_potential": {"lattice_angstrom": [[9.567, 5.524, 0.0], [-9.567, 5.524, 0.0], [0.0, 0.0, 46.14]], "sites_fractional": [["Ga", 0.0023, 0.5034, 0.6075], ["Ga", 0.1699, 0.8403, 0.6088], ["Ga", 0.9989, 0.9991, 0.608], ["Ga", 0.1663, 0.3358, 0.6076], ["Ga", 0.3333, 0.6696, 0.6063], ["Ga", 0.328, 0.1647, 0.6069], ["Ga", 0.5012, 0.5, 0.6097], ["Ga", 0.6697, 0.8356, 0.6099], ["Ga", 0.4976, 0.9996, 0.6064], ["Ga", 0.6662, 0.33, 0.6076], ["Ga", 0.8352, 0.6666, 0.6092], ["Ga", 0.835, 0.1656, 0.6063], ["N", 0.1652, 0.6703, 0.5938], ["N", 0.3362, 0.0042, 0.5925], ["N", 0.161, 0.1668, 0.5936], ["N", 0.3353, 0.4996, 0.5948], ["N", 0.5051, 0.8365, 0.5942], ["N", 0.502, 0.3346, 0.5949], ["N", 0.6667, 0.6671, 0.5955], ["N", 0.8333, 0.9983, 0.594], ["N", 0.6673, 0.1663, 0.5939], ["N", 0.8317, 0.4973, 0.5945], ["N", 0.9982, 0.8337, 0.5939], ["N", 0.9999, 0.3352, 0.5939], ["Ga", 0.1661, 0.6676, 0.5517], ["Ga", 0.3332, 0.0001, 0.5511], ["Ga", 0.1652, 0.1662, 0.5515], ["Ga", 0.334, 0.4996, 0.552], ["Ga", 0.5017, 0.8341, 0.5518], ["Ga", 0.5006, 0.3339, 0.5521], ["Ga", 0.6669, 0.6669, 0.5527], ["Ga", 0.8333, 0.9988, 0.5518], ["Ga", 0.6666, 0.1668, 0.5515], ["Ga", 0.8332, 0.5, 0.552], ["Ga", 0.9998, 0.8334, 0.552], ["Ga", 0.0001, 0.3338, 0.5516], ["N", 0.0, 0.5, 0.5379], ["N", 0.1667, 0.8333, 0.5379], ["N", 0.0, 0.0, 0.5379], ["N", 0.1667, 0.3333, 0.5379], ["N", 0.3333, 0.6667, 0.5379], ["N", 0.3333, 0.1667, 0.5379], ["N", 0.5, 0.5, 0.5379], ["N", 0.6667, 0.8333, 0.5379], ["N", 0.5, 0.0, 0.5379], ["N", 0.6667, 0.3333, 0.5379], ["N", 0.8333, 0.6667, 0.5379], ["N", 0.8333, 0.1667, 0.5379], ["Ga", 0.0, 0.5, 0.4955], ["Ga", 0.1667, 0.8333, 0.4955], ["Ga", 0.0, 0.0, 0.4955], ["Ga", 0.1667, 0.3333, 0.4955], ["Ga", 0.3333, 0.6667, 0.4955], ["Ga", 0.3333, 0.1667, 0.4955], ["Ga", 0.5, 0.5, 0.4955], ["Ga", 0.6667, 0.8333, 0.4955], ["Ga", 0.5, 0.0, 0.4955], ["Ga", 0.6667, 0.3333, 0.4955], ["Ga", 0.8333, 0.6667, 0.4955], ["Ga", 0.8333, 0.1667, 0.4955], ["N", 0.1667, 0.6667, 0.4816], ["N", 0.3333, 1.0, 0.4816], ["N", 0.1667, 0.1667, 0.4816], ["N", 0.3333, 0.5, 0.4816], ["N", 0.5, 0.8333, 0.4816], ["N", 0.5, 0.3333, 0.4816], ["N", 0.6667, 0.6667, 0.4816], ["N", 0.8333, 1.0, 0.4816], ["N", 0.6667, 0.1667, 0.4816], ["N", 0.8333, 0.5, 0.4816], ["N", 0.0, 0.8333, 0.4816], ["N", 1.0, 0.3333, 0.4816], ["Ga", 0.1667, 0.6667, 0.4392], ["Ga", 0.3333, 1.0, 0.4392], ["Ga", 0.1667, 0.1667, 0.4392], ["Ga", 0.3333, 0.5, 0.4392], ["Ga", 0.5, 0.8333, 0.4392], ["Ga", 0.5, 0.3333, 0.4392], ["Ga", 0.6667, 0.6667, 0.4392], ["Ga", 0.8333, 1.0, 0.4392], ["Ga", 0.6667, 0.1667, 0.4392], ["Ga", 0.8333, 0.5, 0.4392], ["Ga", 0.0, 0.8333, 0.4392], ["Ga", 1.0, 0.3333, 0.4392], ["N", 0.0, 0.5, 0.4254], ["N", 0.1667, 0.8333, 0.4254], ["N", 0.0, 0.0, 0.4254], ["N", 0.1667, 0.3333, 0.4254], ["N", 0.3333, 0.6667, 0.4254], ["N", 0.3333, 0.1667, 0.4254], ["N", 0.5, 0.5, 0.4254], ["N", 0.6667, 0.8333, 0.4254], ["N", 0.5, 0.0, 0.4254], ["N", 0.6667, 0.3333, 0.4254], ["N", 0.8333, 0.6667, 0.4254], ["N", 0.8333, 0.1667, 0.4254], ["Ga", 0.0, 0.5, 0.3829], ["Ga", 0.1667, 0.8333, 0.3829], ["Ga", 0.0, 0.0, 0.3829], ["Ga", 0.1667, 0.3333, 0.3829], ["Ga", 0.3333, 0.6667, 0.3829], ["Ga", 0.3333, 0.1667, 0.3829], ["Ga", 0.5, 0.5, 0.3829], ["Ga", 0.6667, 0.8333, 0.3829], ["Ga", 0.5, 0.0, 0.3829], ["Ga", 0.6667, 0.3333, 0.3829], ["Ga", 0.8333, 0.6667, 0.3829], ["Ga", 0.8333, 0.1667, 0.3829], ["N", 0.1667, 0.6667, 0.3691], ["N", 0.3333, 1.0, 0.3691], ["N", 0.1667, 0.1667, 0.3691], ["N", 0.3333, 0.5, 0.3691], ["N", 0.5, 0.8333, 0.3691], ["N", 0.5, 0.3333, 0.3691], ["N", 0.6667, 0.6667, 0.3691], ["N", 0.8333, 1.0, 0.3691], ["N", 0.6667, 0.1667, 0.3691], ["N", 0.8333, 0.5, 0.3691], ["N", 0.0, 0.8333, 0.3691], ["N", 1.0, 0.3333, 0.3691], ["H", 0.3333, 1.0, 0.347], ["H", 0.1667, 0.1667, 0.347], ["H", 0.3333, 0.5, 0.347], ["H", 0.5, 0.8333, 0.347], ["H", 0.6667, 0.6667, 0.347], ["H", 0.6667, 0.1667, 0.347], ["H", 0.8333, 0.5, 0.347], ["H", 0.0, 0.8333, 0.347], ["H", 1.0, 0.3333, 0.347], ["Ga", 0.0077, 0.5021, 0.0023], ["Ga", 0.1678, 0.8372, 0.002], ["Ga", 0.0011, 0.998, 0.0035], ["Ga", 0.1728, 0.3316, 0.9982], ["Ga", 0.3376, 0.6763, 0.0022], ["Ga", 0.3394, 0.1612, 0.9978], ["Ga", 0.4994, 0.4959, 0.9996], ["Ga", 0.6637, 0.8294, 0.9966], ["Ga", 0.5105, 0.0035, 0.0027], ["Ga", 0.6704, 0.334, 0.0012], ["Ga", 0.8305, 0.6636, 0.0007], ["Ga", 0.8384, 0.1736, 0.9968], ["N", 0.1681, 0.6705, 0.0152], ["N", 0.3392, 0.9983, 0.0151], ["N", 0.1718, 0.1617, 0.0133], ["N", 0.3352, 0.5035, 0.0125], ["N", 0.507, 0.8344, 0.0154], ["N", 0.4998, 0.3307, 0.014], ["N", 0.664, 0.6652, 0.0134], ["N", 0.8334, 0.0012, 0.0115], ["N", 0.6773, 0.1726, 0.0153], ["N", 0.8389, 0.5025, 0.0143], ["N", 0.9941, 0.8299, 0.0151], ["N", 0.0063, 0.3328, 0.0136], ["Ga", 0.1668, 0.6672, 0.0572], ["Ga", 0.3345, 0.0006, 0.0566], ["Ga", 0.1685, 0.1668, 0.0561], ["Ga", 0.3337, 0.5002, 0.0557], ["Ga", 0.5015, 0.8335, 0.0569], ["Ga", 0.4997, 0.3326, 0.0561], ["Ga", 0.6658, 0.6669, 0.0558], ["Ga", 0.8318, 0.0002, 0.0554], ["Ga", 0.6688, 0.1679, 0.0568], ["Ga", 0.8338, 0.5003, 0.0566], ["Ga", 0.9988, 0.8322, 0.0573], ["Ga", 0.0003, 0.3321, 0.0559], ["N", 0.0, 0.5, 0.0702], ["N", 0.1667, 0.8333, 0.0702], ["N", 0.0, 0.0, 0.0702], ["N", 0.1667, 0.3333, 0.0702], ["N", 0.3333, 0.6667, 0.0702], ["N", 0.3333, 0.1667, 0.0702], ["N", 0.5, 0.5, 0.0702], ["N", 0.6667, 0.8333, 0.0702], ["N", 0.5, 0.0, 0.0702], ["N", 0.6667, 0.3333, 0.0702], ["N", 0.8333, 0.6667, 0.0702], ["N", 0.8333, 0.1667, 0.0702], ["Ga", 0.0, 0.5, 0.1126], ["Ga", 0.1667, 0.8333, 0.1126], ["Ga", 0.0, 0.0, 0.1126], ["Ga", 0.1667, 0.3333, 0.1126], ["Ga", 0.3333, 0.6667, 0.1126], ["Ga", 0.3333, 0.1667, 0.1126], ["Ga", 0.5, 0.5, 0.1126], ["Ga", 0.6667, 0.8333, 0.1126], ["Ga", 0.5, 0.0, 0.1126], ["Ga", 0.6667, 0.3333, 0.1126], ["Ga", 0.8333, 0.6667, 0.1126], ["Ga", 0.8333, 0.1667, 0.1126], ["N", 0.1667, 0.6667, 0.1265], ["N", 0.3333, 1.0, 0.1265], ["N", 0.1667, 0.1667, 0.1265], ["N", 0.3333, 0.5, 0.1265], ["N", 0.5, 0.8333, 0.1265], ["N", 0.5, 0.3333, 0.1265], ["N", 0.6667, 0.6667, 0.1265], ["N", 0.8333, 1.0, 0.1265], ["N", 0.6667, 0.1667, 0.1265], ["N", 0.8333, 0.5, 0.1265], ["N", 0.0, 0.8333, 0.1265], ["N", 1.0, 0.3333, 0.1265], ["Ga", 0.1667, 0.6667, 0.1689], ["Ga", 0.3333, 1.0, 0.1689], ["Ga", 0.1667, 0.1667, 0.1689], ["Ga", 0.3333, 0.5, 0.1689], ["Ga", 0.5, 0.8333, 0.1689], ["Ga", 0.5, 0.3333, 0.1689], ["Ga", 0.6667, 0.6667, 0.1689], ["Ga", 0.8333, 1.0, 0.1689], ["Ga", 0.6667, 0.1667, 0.1689], ["Ga", 0.8333, 0.5, 0.1689], ["Ga", 0.0, 0.8333, 0.1689], ["Ga", 1.0, 0.3333, 0.1689], ["N", 0.0, 0.5, 0.1827], ["N", 0.1667, 0.8333, 0.1827], ["N", 0.0, 0.0, 0.1827], ["N", 0.1667, 0.3333, 0.1827], ["N", 0.3333, 0.6667, 0.1827], ["N", 0.3333, 0.1667, 0.1827], ["N", 0.5, 0.5, 0.1827], ["N", 0.6667, 0.8333, 0.1827], ["N", 0.5, 0.0, 0.1827], ["N", 0.6667, 0.3333, 0.1827], ["N", 0.8333, 0.6667, 0.1827], ["N", 0.8333, 0.1667, 0.1827], ["Ga", 0.0, 0.5, 0.2252], ["Ga", 0.1667, 0.8333, 0.2252], ["Ga", 0.0, 0.0, 0.2252], ["Ga", 0.1667, 0.3333, 0.2252], ["Ga", 0.3333, 0.6667, 0.2252], ["Ga", 0.3333, 0.1667, 0.2252], ["Ga", 0.5, 0.5, 0.2252], ["Ga", 0.6667, 0.8333, 0.2252], ["Ga", 0.5, 0.0, 0.2252], ["Ga", 0.6667, 0.3333, 0.2252], ["Ga", 0.8333, 0.6667, 0.2252], ["Ga", 0.8333, 0.1667, 0.2252], ["N", 0.1667, 0.6667, 0.239], ["N", 0.3333, 1.0, 0.239], ["N", 0.1667, 0.1667, 0.239], ["N", 0.3333, 0.5, 0.239], ["N", 0.5, 0.8333, 0.239], ["N", 0.5, 0.3333, 0.239], ["N", 0.6667, 0.6667, 0.239], ["N", 0.8333, 1.0, 0.239], ["N", 0.6667, 0.1667, 0.239], ["N", 0.8333, 0.5, 0.239], ["N", 0.0, 0.8333, 0.239], ["N", 1.0, 0.3333, 0.239], ["H", 0.3333, 1.0, 0.2611], ["H", 0.1667, 0.1667, 0.2611], ["H", 0.3333, 0.5, 0.2611], ["H", 0.5, 0.8333, 0.2611], ["H", 0.6667, 0.6667, 0.2611], ["H", 0.6667, 0.1667, 0.2611], ["H", 0.8333, 0.5, 0.2611], ["H", 0.0, 0.8333, 0.2611], ["H", 1.0, 0.3333, 0.2611], ["N", 0.7875, 0.7535, 0.8544], ["N", 0.7624, 0.8455, 0.7841], ["Al", 0.8658, 0.3708, 0.9452], ["N", 0.3744, 0.1252, 0.959], ["Ti", 0.2405, 0.9534, 0.9342], ["Al", 0.1498, 0.8139, 0.7163], ["O", 0.3911, 0.3814, 0.8983], ["O", 0.1332, 0.3346, 0.6481], ["N", 0.6927, 0.3434, 0.9603], ["O", 0.9976, 0.6424, 0.8646], ["Al", 0.537, 0.6735, 0.7259], ["Al", 0.8366, 0.936, 0.8495], ["Al", 0.0516, 0.4026, 0.6726], ["O", 0.421, 0.1373, 0.6907], ["O", 0.1838, 0.0469, 0.9115], ["Al", 0.2777, 0.5625, 0.7964], ["O", 0.4979, 0.663, 0.8625], ["Ti", 0.4957, 0.866, 0.9408], ["Ti", 0.7069, 0.2233, 0.7684], ["Al", 0.1865, 0.2831, 0.759], ["N", 0.6272, 0.4339, 0.8615], ["Al", 0.024, 0.1853, 0.9404], ["O", 0.7926, 0.6474, 0.9604], ["Al", 0.425, 0.8102, 0.7717], ["Al", 0.5941, 0.6732, 0.7886], ["Al", 0.9868, 0.6554, 0.9034], ["O", 0.1834, 0.214, 0.849], ["Al", 0.1548, 0.5413, 0.7328], ["N", 0.3228, 0.2131, 0.7567], ["O", 0.4649, 0.9337, 0.8499], ["O", 0.2774, 0.96, 0.7377], ["N", 0.6058, 0.5165, 0.8023], ["Ti", 0.5287, 0.1487, 0.9423], ["Al", 0.7907, 0.7783, 0.9359], ["O", 0.0295, 0.5059, 0.9613], ["O", 0.0393, 0.1594, 0.7782], ["Ti", 0.4462, 0.0559, 0.8212], ["O", 0.6789, 0.3153, 0.6511], ["Al", 0.6236, 0.0208, 0.8737], ["O", 0.0069, 0.292, 0.8413], ["N", 0.4612, 0.7207, 0.803], ["O", 0.3295, 0.7376, 0.9639], ["O", 0.3398, 0.6845, 0.6442], ["Al", 0.8326, 0.2574, 0.8348], ["N", 0.0155, 0.8414, 0.7011], ["O", 0.8285, 0.4014, 0.7605], ["Ti", 0.8461, 0.042, 0.7853], ["Ti", 0.2502, 0.0199, 0.7749], ["Al", 0.6896, 0.9786, 0.7245], ["O", 0.4983, 0.0265, 0.6471], ["Ti", 0.834, 0.4977, 0.666], ["O", 0.2775, 0.6411, 0.7603], ["Ti", 0.8933, 0.7743, 0.7827], ["Al", 0.6635, 0.4132, 0.8227], ["Al", 0.5949, 0.6728, 0.67], ["O", 0.7944, 0.5062, 0.7024], ["Al", 0.2233, 0.0786, 0.851], ["O", 0.0974, 0.2811, 0.9065], ["Al", 0.6658, 0.1456, 0.6626], ["N", 0.4049, 0.9545, 0.7882], ["N", 0.9937, 0.1657, 0.6934], ["O", 0.1883, 0.5379, 0.695], ["Al", 0.0108, 0.8419, 0.6621], ["N", 0.1815, 0.8965, 0.6467], ["O", 0.5035, 0.4653, 0.9591], ["O", 0.5212, 0.5078, 0.6512], ["O", 0.1486, 0.5719, 0.816], ["O", 0.5855, 0.238, 0.8073], ["Ti", 0.2819, 0.4019, 0.9255], ["N", 0.731, 0.2071, 0.8684], ["O", 0.9818, 0.9953, 0.6506], ["O", 0.1523, 0.7351, 0.9194], ["N", 0.8675, 0.2011, 0.9536], ["O", 0.2975, 0.3014, 0.6948], ["O", 0.2716, 0.0565, 0.8156], ["O", 0.0642, 0.6369, 0.732], ["N", 0.919, 0.9879, 0.9358], ["O", 0.8391, 0.4227, 0.8284], ["Al", 0.9535, 0.7633, 0.8495], ["N", 0.4869, 0.5555, 0.7561], ["O", 0.9152, 0.355, 0.6981], ["Al", 0.4042, 0.1397, 0.7287], ["O", 0.1326, 0.8699, 0.9652], ["O", 0.6661, 0.6254, 0.9122], ["O", 0.2943, 0.8296, 0.6931], ["N", 0.8411, 0.6807, 0.7499], ["N", 0.5722, 0.0194, 0.9635], ["O", 0.7709, 0.1501, 0.8035], ["N", 0.2613, 0.3847, 0.7945], ["Al", 0.3218, 0.6937, 0.6798], ["Ti", 0.6264, 0.6139, 0.8716], ["Al", 0.8753, 0.5443, 0.7365], ["O", 0.0763, 0.9272, 0.8624], ["Al", 0.0082, 0.5786, 0.8283], ["O", 0.9415, 0.0481, 0.8218], ["O", 0.6799, 0.9344, 0.8489], ["O", 0.9628, 0.7035, 0.8139], ["Ti", 0.652, 0.4791, 0.9408], ["N", 0.3105, 0.2046, 0.6456], ["O", 0.5659, 0.1818, 0.7442], ["Al", 0.185, 0.6256, 0.9413], ["O", 0.6791, 0.0505, 0.6917], ["O", 0.9904, 0.4876, 0.6483], ["N", 0.8601, 0.6641, 0.6498], ["O", 0.0679, 0.923, 0.7738], ["Ti", 0.1379, 0.192, 0.671], ["O", 0.8066, 0.1344, 0.6459], ["N", 0.8666, 0.4695, 0.9124], ["Al", 0.5074, 0.7954, 0.8394], ["Al", 0.9353, 0.2422, 0.722], ["Al", 0.4675, 0.2974, 0.8815], ["Al", 0.8277, 0.011, 0.6723], ["Ti", 0.4317, 0.3103, 0.6709], ["O", 0.4671, 0.6865, 0.6927], ["O", 0.7939, 0.9128, 0.7089], ["O", 0.6642, 0.656, 0.7038], ["Ti", 0.7393, 0.3686, 0.8829], ["O", 0.0996, 0.3629, 0.7408], ["O", 0.9311, 0.7796, 0.9104], ["O", 0.2772, 0.5596, 0.9227], ["O", 0.9329, 0.0435, 0.8792], ["O", 0.6416, 0.9694, 0.9092], ["Al", 0.0069, 0.9598, 0.9016], ["N", 0.187, 0.3022, 0.959], ["O", 0.3931, 0.1416, 0.8628], ["Ti", 0.4448, 0.4052, 0.7786], ["O", 0.546, 0.8352, 0.7422], ["N", 0.7974, 0.1243, 0.749], ["O", 0.6911, 0.8361, 0.6511], ["O", 0.4129, 0.973, 0.9202], ["Al", 0.341, 0.9758, 0.6677], ["Al", 0.762, 0.0129, 0.9395], ["Al", 0.1033, 0.2326, 0.8157], ["O", 0.5788, 0.2921, 0.9098], ["Al", 0.8417, 0.7775, 0.7158], ["Al", 0.0538, 0.2203, 0.8713], ["N", 0.6513, 0.8255, 0.9549]]}, "structure_after_r2scan": {"lattice_angstrom": [[9.567, 5.524, 0.0], [-9.567, 5.524, 0.0], [0.0, 0.0, 46.14]], "sites_fractional": [["Ga", 0.0005, 0.503, 0.607], ["Ga", 0.1677, 0.8398, 0.6091], ["Ga", 0.9965, 0.9971, 0.608], ["Ga", 0.1628, 0.3338, 0.6082], ["Ga", 0.3312, 0.6689, 0.6065], ["Ga", 0.3255, 0.1641, 0.6072], ["Ga", 0.4986, 0.4986, 0.6097], ["Ga", 0.6673, 0.8339, 0.6098], ["Ga", 0.4955, 0.9994, 0.6067], ["Ga", 0.6649, 0.3293, 0.6076], ["Ga", 0.8328, 0.6645, 0.6091], ["Ga", 0.832, 0.1634, 0.6064], ["N", 0.164, 0.67, 0.5937], ["N", 0.3342, 0.004, 0.5927], ["N", 0.1584, 0.1659, 0.5936], ["N", 0.3321, 0.4981, 0.595], ["N", 0.5032, 0.8361, 0.5944], ["N", 0.5, 0.3335, 0.595], ["N", 0.6644, 0.6657, 0.5955], ["N", 0.8311, 0.9966, 0.5939], ["N", 0.6652, 0.1654, 0.5938], ["N", 0.8299, 0.4963, 0.5942], ["N", 0.996, 0.8322, 0.5938], ["N", 0.9972, 0.3337, 0.594], ["Ga", 0.1661, 0.6678, 0.5518], ["Ga", 0.3331, 0.0002, 0.5513], ["Ga", 0.1649, 0.1662, 0.5517], ["Ga", 0.3335, 0.4993, 0.5523], ["Ga", 0.5015, 0.8342, 0.552], ["Ga", 0.5003, 0.3338, 0.5523], ["Ga", 0.6667, 0.6668, 0.5528], ["Ga", 0.8331, 0.9987, 0.5518], ["Ga", 0.6663, 0.1667, 0.5516], ["Ga", 0.8329, 0.4999, 0.5519], ["Ga", 0.9996, 0.8332, 0.5521], ["Ga", 0.9999, 0.3336, 0.5517], ["N", 0.0, 0.5, 0.5379], ["N", 0.1667, 0.8333, 0.5379], ["N", 0.0, 0.0, 0.5379], ["N", 0.1667, 0.3333, 0.5379], ["N", 0.3333, 0.6667, 0.5379], ["N", 0.3333, 0.1667, 0.5379], ["N", 0.5, 0.5, 0.5379], ["N", 0.6667, 0.8333, 0.5379], ["N", 0.5, 0.0, 0.5379], ["N", 0.6667, 0.3333, 0.5379], ["N", 0.8333, 0.6667, 0.5379], ["N", 0.8333, 0.1667, 0.5379], ["Ga", 0.0, 0.5, 0.4955], ["Ga", 0.1667, 0.8333, 0.4955], ["Ga", 0.0, 0.0, 0.4955], ["Ga", 0.1667, 0.3333, 0.4955], ["Ga", 0.3333, 0.6667, 0.4955], ["Ga", 0.3333, 0.1667, 0.4955], ["Ga", 0.5, 0.5, 0.4955], ["Ga", 0.6667, 0.8333, 0.4955], ["Ga", 0.5, 0.0, 0.4955], ["Ga", 0.6667, 0.3333, 0.4955], ["Ga", 0.8333, 0.6667, 0.4955], ["Ga", 0.8333, 0.1667, 0.4955], ["N", 0.1667, 0.6667, 0.4816], ["N", 0.3333, 1.0, 0.4816], ["N", 0.1667, 0.1667, 0.4816], ["N", 0.3333, 0.5, 0.4816], ["N", 0.5, 0.8333, 0.4816], ["N", 0.5, 0.3333, 0.4816], ["N", 0.6667, 0.6667, 0.4816], ["N", 0.8333, 1.0, 0.4816], ["N", 0.6667, 0.1667, 0.4816], ["N", 0.8333, 0.5, 0.4816], ["N", 0.0, 0.8333, 0.4816], ["N", 1.0, 0.3333, 0.4816], ["Ga", 0.1667, 0.6667, 0.4392], ["Ga", 0.3333, 1.0, 0.4392], ["Ga", 0.1667, 0.1667, 0.4392], ["Ga", 0.3333, 0.5, 0.4392], ["Ga", 0.5, 0.8333, 0.4392], ["Ga", 0.5, 0.3333, 0.4392], ["Ga", 0.6667, 0.6667, 0.4392], ["Ga", 0.8333, 1.0, 0.4392], ["Ga", 0.6667, 0.1667, 0.4392], ["Ga", 0.8333, 0.5, 0.4392], ["Ga", 0.0, 0.8333, 0.4392], ["Ga", 1.0, 0.3333, 0.4392], ["N", 0.0, 0.5, 0.4254], ["N", 0.1667, 0.8333, 0.4254], ["N", 0.0, 0.0, 0.4254], ["N", 0.1667, 0.3333, 0.4254], ["N", 0.3333, 0.6667, 0.4254], ["N", 0.3333, 0.1667, 0.4254], ["N", 0.5, 0.5, 0.4254], ["N", 0.6667, 0.8333, 0.4254], ["N", 0.5, 0.0, 0.4254], ["N", 0.6667, 0.3333, 0.4254], ["N", 0.8333, 0.6667, 0.4254], ["N", 0.8333, 0.1667, 0.4254], ["Ga", 0.0, 0.5, 0.3829], ["Ga", 0.1667, 0.8333, 0.3829], ["Ga", 0.0, 0.0, 0.3829], ["Ga", 0.1667, 0.3333, 0.3829], ["Ga", 0.3333, 0.6667, 0.3829], ["Ga", 0.3333, 0.1667, 0.3829], ["Ga", 0.5, 0.5, 0.3829], ["Ga", 0.6667, 0.8333, 0.3829], ["Ga", 0.5, 0.0, 0.3829], ["Ga", 0.6667, 0.3333, 0.3829], ["Ga", 0.8333, 0.6667, 0.3829], ["Ga", 0.8333, 0.1667, 0.3829], ["N", 0.1667, 0.6667, 0.3691], ["N", 0.3333, 1.0, 0.3691], ["N", 0.1667, 0.1667, 0.3691], ["N", 0.3333, 0.5, 0.3691], ["N", 0.5, 0.8333, 0.3691], ["N", 0.5, 0.3333, 0.3691], ["N", 0.6667, 0.6667, 0.3691], ["N", 0.8333, 1.0, 0.3691], ["N", 0.6667, 0.1667, 0.3691], ["N", 0.8333, 0.5, 0.3691], ["N", 0.0, 0.8333, 0.3691], ["N", 1.0, 0.3333, 0.3691], ["H", 0.3333, 1.0, 0.347], ["H", 0.1667, 0.1667, 0.347], ["H", 0.3333, 0.5, 0.347], ["H", 0.5, 0.8333, 0.347], ["H", 0.6667, 0.6667, 0.347], ["H", 0.6667, 0.1667, 0.347], ["H", 0.8333, 0.5, 0.347], ["H", 0.0, 0.8333, 0.347], ["H", 1.0, 0.3333, 0.347], ["Ga", 0.0073, 0.5027, 0.002], ["Ga", 0.1673, 0.838, 0.0019], ["Ga", 0.0011, 0.9985, 0.003], ["Ga", 0.172, 0.3318, 0.9976], ["Ga", 0.3368, 0.6762, 0.0018], ["Ga", 0.3391, 0.1624, 0.9975], ["Ga", 0.4998, 0.4965, 0.9998], ["Ga", 0.6635, 0.8293, 0.9963], ["Ga", 0.5096, 0.0036, 0.0028], ["Ga", 0.67, 0.334, 0.0008], ["Ga", 0.8303, 0.6637, 0.0003], ["Ga", 0.8378, 0.1736, 0.9965], ["N", 0.168, 0.6711, 0.015], ["N", 0.3386, 0.9992, 0.0149], ["N", 0.1716, 0.1628, 0.0132], ["N", 0.3349, 0.5037, 0.0123], ["N", 0.5061, 0.8341, 0.0152], ["N", 0.5002, 0.331, 0.0141], ["N", 0.6646, 0.6658, 0.0134], ["N", 0.8334, 0.0016, 0.0114], ["N", 0.6768, 0.1727, 0.0152], ["N", 0.8388, 0.5029, 0.0141], ["N", 0.9939, 0.8302, 0.0149], ["N", 0.0059, 0.3334, 0.0134], ["Ga", 0.1667, 0.6673, 0.057], ["Ga", 0.3344, 0.0008, 0.0565], ["Ga", 0.1684, 0.1668, 0.0559], ["Ga", 0.3334, 0.5001, 0.0556], ["Ga", 0.5014, 0.8335, 0.0567], ["Ga", 0.4997, 0.3325, 0.056], ["Ga", 0.6659, 0.6671, 0.0557], ["Ga", 0.8319, 0.0004, 0.0552], ["Ga", 0.669, 0.1682, 0.0566], ["Ga", 0.8338, 0.5004, 0.0564], ["Ga", 0.9985, 0.8323, 0.057], ["Ga", 0.0003, 0.3321, 0.0556], ["N", 0.0, 0.5, 0.0702], ["N", 0.1667, 0.8333, 0.0702], ["N", 0.0, 0.0, 0.0702], ["N", 0.1667, 0.3333, 0.0702], ["N", 0.3333, 0.6667, 0.0702], ["N", 0.3333, 0.1667, 0.0702], ["N", 0.5, 0.5, 0.0702], ["N", 0.6667, 0.8333, 0.0702], ["N", 0.5, 0.0, 0.0702], ["N", 0.6667, 0.3333, 0.0702], ["N", 0.8333, 0.6667, 0.0702], ["N", 0.8333, 0.1667, 0.0702], ["Ga", 0.0, 0.5, 0.1126], ["Ga", 0.1667, 0.8333, 0.1126], ["Ga", 0.0, 0.0, 0.1126], ["Ga", 0.1667, 0.3333, 0.1126], ["Ga", 0.3333, 0.6667, 0.1126], ["Ga", 0.3333, 0.1667, 0.1126], ["Ga", 0.5, 0.5, 0.1126], ["Ga", 0.6667, 0.8333, 0.1126], ["Ga", 0.5, 0.0, 0.1126], ["Ga", 0.6667, 0.3333, 0.1126], ["Ga", 0.8333, 0.6667, 0.1126], ["Ga", 0.8333, 0.1667, 0.1126], ["N", 0.1667, 0.6667, 0.1265], ["N", 0.3333, 1.0, 0.1265], ["N", 0.1667, 0.1667, 0.1265], ["N", 0.3333, 0.5, 0.1265], ["N", 0.5, 0.8333, 0.1265], ["N", 0.5, 0.3333, 0.1265], ["N", 0.6667, 0.6667, 0.1265], ["N", 0.8333, 1.0, 0.1265], ["N", 0.6667, 0.1667, 0.1265], ["N", 0.8333, 0.5, 0.1265], ["N", 0.0, 0.8333, 0.1265], ["N", 1.0, 0.3333, 0.1265], ["Ga", 0.1667, 0.6667, 0.1689], ["Ga", 0.3333, 1.0, 0.1689], ["Ga", 0.1667, 0.1667, 0.1689], ["Ga", 0.3333, 0.5, 0.1689], ["Ga", 0.5, 0.8333, 0.1689], ["Ga", 0.5, 0.3333, 0.1689], ["Ga", 0.6667, 0.6667, 0.1689], ["Ga", 0.8333, 1.0, 0.1689], ["Ga", 0.6667, 0.1667, 0.1689], ["Ga", 0.8333, 0.5, 0.1689], ["Ga", 0.0, 0.8333, 0.1689], ["Ga", 1.0, 0.3333, 0.1689], ["N", 0.0, 0.5, 0.1827], ["N", 0.1667, 0.8333, 0.1827], ["N", 0.0, 0.0, 0.1827], ["N", 0.1667, 0.3333, 0.1827], ["N", 0.3333, 0.6667, 0.1827], ["N", 0.3333, 0.1667, 0.1827], ["N", 0.5, 0.5, 0.1827], ["N", 0.6667, 0.8333, 0.1827], ["N", 0.5, 0.0, 0.1827], ["N", 0.6667, 0.3333, 0.1827], ["N", 0.8333, 0.6667, 0.1827], ["N", 0.8333, 0.1667, 0.1827], ["Ga", 0.0, 0.5, 0.2252], ["Ga", 0.1667, 0.8333, 0.2252], ["Ga", 0.0, 0.0, 0.2252], ["Ga", 0.1667, 0.3333, 0.2252], ["Ga", 0.3333, 0.6667, 0.2252], ["Ga", 0.3333, 0.1667, 0.2252], ["Ga", 0.5, 0.5, 0.2252], ["Ga", 0.6667, 0.8333, 0.2252], ["Ga", 0.5, 0.0, 0.2252], ["Ga", 0.6667, 0.3333, 0.2252], ["Ga", 0.8333, 0.6667, 0.2252], ["Ga", 0.8333, 0.1667, 0.2252], ["N", 0.1667, 0.6667, 0.239], ["N", 0.3333, 1.0, 0.239], ["N", 0.1667, 0.1667, 0.239], ["N", 0.3333, 0.5, 0.239], ["N", 0.5, 0.8333, 0.239], ["N", 0.5, 0.3333, 0.239], ["N", 0.6667, 0.6667, 0.239], ["N", 0.8333, 1.0, 0.239], ["N", 0.6667, 0.1667, 0.239], ["N", 0.8333, 0.5, 0.239], ["N", 0.0, 0.8333, 0.239], ["N", 1.0, 0.3333, 0.239], ["H", 0.3333, 1.0, 0.2611], ["H", 0.1667, 0.1667, 0.2611], ["H", 0.3333, 0.5, 0.2611], ["H", 0.5, 0.8333, 0.2611], ["H", 0.6667, 0.6667, 0.2611], ["H", 0.6667, 0.1667, 0.2611], ["H", 0.8333, 0.5, 0.2611], ["H", 0.0, 0.8333, 0.2611], ["H", 1.0, 0.3333, 0.2611], ["N", 0.7821, 0.7541, 0.854], ["N", 0.7518, 0.8423, 0.7837], ["Al", 0.8646, 0.3705, 0.9448], ["N", 0.3732, 0.1309, 0.9584], ["Ti", 0.2383, 0.9535, 0.9335], ["Al", 0.1427, 0.8117, 0.7162], ["O", 0.3842, 0.38, 0.8982], ["O", 0.1206, 0.3271, 0.6485], ["N", 0.6916, 0.3422, 0.9599], ["O", 0.9907, 0.6414, 0.8644], ["Al", 0.5318, 0.6731, 0.726], ["Al", 0.8288, 0.9361, 0.8493], ["Al", 0.0498, 0.408, 0.6718], ["O", 0.4124, 0.1368, 0.6908], ["O", 0.1806, 0.0466, 0.9112], ["Al", 0.2677, 0.5586, 0.7967], ["O", 0.4929, 0.6627, 0.8629], ["Ti", 0.4943, 0.8691, 0.9412], ["Ti", 0.6988, 0.2221, 0.7681], ["Al", 0.1759, 0.2794, 0.7586], ["N", 0.6224, 0.4362, 0.8613], ["Al", 0.0202, 0.1837, 0.9401], ["O", 0.7932, 0.6476, 0.9601], ["Al", 0.4163, 0.8067, 0.7721], ["Al", 0.5841, 0.67, 0.7889], ["Al", 0.9847, 0.6555, 0.9031], ["O", 0.1745, 0.2126, 0.8484], ["Al", 0.1493, 0.5403, 0.7329], ["N", 0.3106, 0.2083, 0.7565], ["O", 0.4553, 0.9304, 0.8502], ["O", 0.268, 0.9575, 0.7376], ["N", 0.5947, 0.5124, 0.8023], ["Ti", 0.5258, 0.1522, 0.9418], ["Al", 0.7899, 0.7777, 0.9357], ["O", 0.0281, 0.5067, 0.9611], ["O", 0.0275, 0.1596, 0.7777], ["Ti", 0.4384, 0.0529, 0.8209], ["O", 0.6799, 0.3159, 0.6506], ["Al", 0.614, 0.019, 0.8739], ["O", 0.9953, 0.2876, 0.8408], ["N", 0.4516, 0.7169, 0.8034], ["O", 0.3283, 0.7356, 0.9634], ["O", 0.3338, 0.6829, 0.6443], ["Al", 0.8222, 0.2548, 0.8344], ["N", 0.0068, 0.8367, 0.701], ["O", 0.8241, 0.4, 0.7606], ["Ti", 0.8349, 0.039, 0.7851], ["Ti", 0.2402, 0.0181, 0.7749], ["Al", 0.6792, 0.9744, 0.7246], ["O", 0.4937, 0.0292, 0.6472], ["Ti", 0.8314, 0.496, 0.6664], ["O", 0.27, 0.638, 0.7605], ["Ti", 0.8844, 0.7731, 0.7829], ["Al", 0.6533, 0.4099, 0.8226], ["Al", 0.5872, 0.6682, 0.6703], ["O", 0.7917, 0.5039, 0.7028], ["Al", 0.2185, 0.0802, 0.8508], ["O", 0.0892, 0.2798, 0.906], ["Al", 0.6624, 0.1456, 0.6628], ["N", 0.397, 0.9524, 0.788], ["N", 0.9799, 0.1522, 0.694], ["O", 0.1818, 0.5393, 0.695], ["Al", 0.0051, 0.8391, 0.6621], ["N", 0.177, 0.8972, 0.6468], ["O", 0.5051, 0.4675, 0.9597], ["O", 0.5139, 0.5043, 0.6512], ["O", 0.1378, 0.5688, 0.8156], ["O", 0.5768, 0.2366, 0.8069], ["Ti", 0.2722, 0.4007, 0.9243], ["N", 0.7212, 0.206, 0.8683], ["O", 0.9748, 0.9907, 0.6502], ["O", 0.1509, 0.737, 0.919], ["N", 0.8642, 0.1991, 0.9533], ["O", 0.2819, 0.2957, 0.695], ["O", 0.2652, 0.0543, 0.8155], ["O", 0.0581, 0.6351, 0.732], ["N", 0.9171, 0.9868, 0.9354], ["O", 0.8295, 0.4208, 0.8286], ["Al", 0.9486, 0.764, 0.8494], ["N", 0.4806, 0.5537, 0.7559], ["O", 0.9066, 0.347, 0.6957], ["Al", 0.3951, 0.1367, 0.7289], ["O", 0.1345, 0.8721, 0.965], ["O", 0.6637, 0.624, 0.9123], ["O", 0.2886, 0.8295, 0.693], ["N", 0.8343, 0.6789, 0.7502], ["N", 0.5672, 0.0216, 0.9636], ["O", 0.76, 0.1474, 0.8032], ["N", 0.251, 0.3814, 0.7938], ["Al", 0.3176, 0.6946, 0.6799], ["Ti", 0.623, 0.616, 0.8716], ["Al", 0.8703, 0.5437, 0.737], ["O", 0.0718, 0.9276, 0.8624], ["Al", 0.9988, 0.5768, 0.8281], ["O", 0.9332, 0.0436, 0.8211], ["O", 0.672, 0.934, 0.849], ["O", 0.9561, 0.7033, 0.8138], ["Ti", 0.6487, 0.479, 0.9405], ["N", 0.303, 0.206, 0.6455], ["O", 0.5583, 0.1848, 0.744], ["Al", 0.182, 0.6264, 0.9408], ["O", 0.6703, 0.0461, 0.6916], ["O", 0.9898, 0.4923, 0.6477], ["N", 0.8555, 0.6607, 0.6497], ["O", 0.0574, 0.9245, 0.7739], ["Ti", 0.1224, 0.1811, 0.6714], ["O", 0.7971, 0.1265, 0.6456], ["N", 0.8672, 0.4681, 0.9118], ["Al", 0.4991, 0.7933, 0.8398], ["Al", 0.9261, 0.239, 0.7213], ["Al", 0.4641, 0.3001, 0.8814], ["Al", 0.8147, 0.0033, 0.6725], ["Ti", 0.4188, 0.3095, 0.6716], ["O", 0.4612, 0.6845, 0.6927], ["O", 0.7791, 0.9033, 0.7091], ["O", 0.6551, 0.6476, 0.7038], ["Ti", 0.7376, 0.3715, 0.8823], ["O", 0.091, 0.3604, 0.7396], ["O", 0.9282, 0.7787, 0.91], ["O", 0.2711, 0.5599, 0.9215], ["O", 0.927, 0.042, 0.879], ["O", 0.6378, 0.9682, 0.9092], ["Al", 0.0037, 0.9588, 0.9009], ["N", 0.1839, 0.3025, 0.9583], ["O", 0.3878, 0.1449, 0.8629], ["Ti", 0.4364, 0.4034, 0.7783], ["O", 0.5355, 0.832, 0.7422], ["N", 0.7881, 0.1224, 0.7485], ["O", 0.6845, 0.8309, 0.6511], ["O", 0.4128, 0.9766, 0.9196], ["Al", 0.3362, 0.9762, 0.6679], ["Al", 0.7603, 0.0108, 0.9391], ["Al", 0.0927, 0.2298, 0.815], ["O", 0.578, 0.299, 0.9096], ["Al", 0.8323, 0.7718, 0.7157], ["Al", 0.0455, 0.219, 0.8707], ["N", 0.6496, 0.8258, 0.9547]]}, "definitions": "The barrier for holes is the channel's valence edge less the insulator's, and that for electrons is the insulator's conduction edge less the channel's. By our own rule, the glass's valence edge passes over one filled level for every 20 anions, which in oxides usually puts it 0.2 to 0.7 eV under the highest, and with nitrogen can put it further. Its conduction edge passes over up to as many empty levels that are spread over fewer than ten atoms.", "run_times": ["r²SCAN and HSE06 on the channel's crystal (4 atoms): 11 s on 16 vCPUs (Intel Xeon).", "melt, quench and vibrations of the glass with PET-MAD, 6 runs (122 atoms): 1,726 to 3,180 s each on 4 vCPUs (AMD EPYC).", "r²SCAN relaxation of the glass in the DFT code, 6 runs (122 atoms): 132 to 579 s each on 16 vCPUs (AMD EPYC, Intel Xeon).", "levels of the glass in the DFT code, once with HSE06 and twice with dielectric-dependent PBE0, 6 runs (122 atoms): 209 to 655 s each on 16 vCPUs (AMD EPYC, Intel Xeon).", "melt and quench of the insulator on the channel with PET-MAD, 10 runs (305 atoms): 1,195 to 13,867 s each on 16 vCPUs (AMD EPYC, Intel Xeon).", "r²SCAN relaxation of the stack in the DFT code, 10 runs (395 atoms): 395 to 746 s each on 16 vCPUs (AMD EPYC, Intel Xeon)."]}